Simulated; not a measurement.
{"formula": "TaVFe2", "space_group": "P4/mmm", "property": "magnetocrystalline anisotropy and orbital moments", "method": {"name": "r²SCAN with spin–orbit coupling, in the projected form, by second variation, summed by tetrahedra", "program": "dft", "known_error": "On 20 ferromagnetic metals in our tests, given their measured structures and orders, it had the measured easy direction for 16 and the anisotropy constant within a factor of two for 10, but another order can reverse its sign. r²SCAN has no unique form for spins that can tilt. On 60 random magnets with small cells, in the DFT code but with smearing, older PAW data and coarser k-meshes, the spin–orbit part in its multicollinear form, which we trust less, differed from the projected form's by a median of 21%, and had the other sign for 6. In the projected form, second variation came within 10% of self-consistent runs for 56 of the 58 of those that had both."}, "notes": ["In the calculated order, spins are opposed in all of the Fe–V pairs at 2.53 Å and in none of the Fe–Fe pairs at 2.82 Å. The real crystal's pattern can be another.", "With so heavy an element, second variation can be a third off a self-consistent result.", "The anisotropy is for 0 K, and includes the dipolar energy. We haven't tested the orbital moments against measurements.", "The remaining notes are on the crystal's structure and ground state.", "r²SCAN puts the magnetic metals Cr, Fe and Co too low in energy beside many of their compounds, so one that has been made can seem unstable, most of all where that element is among its competing phases.", "r²SCAN can give a metal moments that are too large, or that the real one lacks, and can choose the wrong order."], "structure": {"cell": {"a": 2.969, "c": 6.128}, "sites": [["Ta", "1a", 0, 0, 0], ["V", "1b", 0, 0, 0.5], ["Fe", "2h", 0.5, 0.5, 0.2702]], "relaxed_in": "r²SCAN", "starting_structure": "a calculated one from the Alexandria database"}, "values": {"anisotropy_constant_MJ_per_m3": -1.46, "anisotropy_energy_meV_per_magnetic_atom": -0.16, "easy_plane_at_right_angles_to": "c", "direction_is_clear_of_the_k_point_error": true, "field_that_turns_it_out_of_the_plane_T": 7.8, "spin_magnetisation_T": 0.47, "orbital_moments_μB": {"spins along c": {"Ta": -0.013, "V": -0.013, "Fe": 0.064}, "spins along a": {"Ta": 0.005, "V": -0.033, "Fe": 0.062}}}, "ground_state": {"method": "r²SCAN", "program": "dft", "energy_above_hull_meV_per_atom": 108, "magnetic_order": "ferrimagnetic"}, "notes_on_the_results": {"notes": ["Spin–orbit coupling is added to the collinear state by second variation. In r²SCAN the spin moments within atomic spheres are Ta −0.27, V −1.23, Fe 2.15 μB. The magnetic atoms are taken to be those of V and Fe.", "The spins lie in the plane at right angles to c. Along c they cost 0.164 meV per magnetic atom more, so K = −1.46 MJ/m³, to within about 0.19 from the k-points and how they are summed.", "In meV per magnetic atom, the energy along a less that along c is made of −0.157 from spin–orbit coupling in second variation with smearing, −0.007 from removing the smearing and +0.000 from the dipolar fields between the atoms (without a sample's shape). Half the change in each element's spin–orbit energy is Ta −0.152, V +0.015, Fe +0.014. That splits what two elements cause together equally between them, and would add up to the first part if second order were exact.", "Orbital moments are means over a site's atoms, projected on orthogonalised (Löwdin) atomic orbitals, in second variation, and positive where parallel to the atom's spin.", "As a magnet it has no easy axis, and so no magnetic hardness.", "The dipolar part is summed over the spin density of the run without spin–orbit coupling. It leaves out each atom's field on itself, taking an atom to be all the points that lie nearest to it. With touching spheres as the atoms, it would be +0.001 meV per magnetic atom, in place of +0.000.", "In its projected form, r²SCAN sees the spin density only along the direction that is being tested, so a tilt of the spins away from that direction has no exchange field.", "The finest k-mesh has 27,378 points. The directions' energies are summed on it by tetrahedra, which have no smearing but converge more slowly with the k-mesh. The density, the spin and orbital moments and the elements' shares have a Gaussian smearing of 0.1 eV. The PAW data and the cutoff, of 561 eV, are the defaults of the DFT code."]}, "run_times": {"this_property": ["r²SCAN single point (4 atoms, 1,014 k-points, spin-polarised): 19 s on 4 vCPUs (Intel Xeon).", "NumPy and SciPy, dipolar sum over the spin density: 2 s on 4 vCPUs (Intel Xeon).", "r²SCAN single point with force-theorem magnetic anisotropy, continued from the converged state, 2 runs (4 atoms, 1,014 k-points, spin-polarised): 2.3 min (8,112-point k-mesh for the non-self-consistent bands) and 4.4 min (27,378-point k-mesh for the non-self-consistent bands) on 4 vCPUs (Intel Xeon).", "Together these used 28 vCPU-minutes."]}}